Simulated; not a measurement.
{"subject": "A step of wet etching: the Si–H bond of SiH(SiH₃)₂–H, attacked in water by OH⁻ with N(CH₃)₄⁺, with 3 further water molecules", "context": "The cluster is a free molecule that stands for one site of silicon, with no lattice to hold it. The etchant is met in concentrated TMAH. Clusters and etchants are crossed systematically, so this needn't be a workable etch, and one step's rate isn't a film's etch rate.", "cluster_smiles": "[SiH3][SiH:1]([SiH3])[H:2]", "etchant_smiles": "[OH-:3].C[N+](C)(C)C", "numbered_atoms": "1 is the centre, 2 leaves it, and 3 or an atom like it attacks. Protons on N, O, S and halogens are free to move, so the names are of the starting forms.", "total_charge": 0, "method": {"search": "A learned potential (OrbMol-v2), with a correction for the solvent that we fitted to DFT, searched at random for the complexes, intermediates and saddles, with protons passing directly or by way of the other molecules. It kept only paths on which the named etchant breaks the named bond, though a water may bind the centre too, and which leave the cluster's other bonds whole. So an attack by another of the molecules, on another bond or on a capping group may be faster. Most of that search ran on a quicker network that we taught to copy the potential, which then refined the lowest. All structures are closed shells, so no path by way of radicals, or of the solid's own electrons and holes, was searched.", "structures_and_vibrations": "B3LYP-D4 in PySCF, in a C-PCM continuum of water with SMD's radii (but at least 2 Å for metals), then converged the lowest candidates, followed each saddle downhill to both its ends by relaxations in short steps, and gave the vibrations, by differences of its forces. Its basis is def2-SVP on H to F, and def2-TZVP on heavier atoms without the main groups' f functions, with diffuse functions on N, chalcogens and halogens. Every structure, vibration and energy here is from DFT or beyond. ", "energies": "Final energies are single points by PySCF, in the def2-TZVPD basis with density fitting, in SMD's continuum of water at 25 °C, with SMD18's radii for Br and I and at least 2 Å for each metal. Elements past Kr have def2's scalar-relativistic core potentials, and there is no other relativity, no spin–orbit coupling and no counterpoise correction. The second continuum is C-PCM, with 1.2 times the van der Waals radii (1.32 Å for H, and at least 2.4 Å for metals) and no surface tensions. The values in a vacuum are on the same structures. There most ions with two or more negative charges don't bind their last electrons, which only the basis holds in. CCSD(T) is a composite estimate of its basis limit in a vacuum, with ωB97M-V's solvation energy added: Hartree–Fock in quadruple zeta, MP2's correlation extrapolated from triple and quadruple zeta (both by PySCF), and Psi4's DLPNO-CCSD(T) less its local MP2 in triple zeta, with its normal cut-offs, but for a tight one on pairs and looser ones on triples. The bases are jun-cc-pV(n+d)Z for H, B to F and Al to Cl, cc-pwCVnZ for the d block, and aug-cc-pwCVnZ less its highest diffuse shell for the heavier p block, with core potentials from Cu on. The d block's outer cores and the heavier p block's d shells are correlated, and other cores are frozen. On 14 small reactions of ours, the local approximation was 0.014 eV (0.6% of their mean size) from canonical CCSD(T) on average, and at most 0.04 eV (3%), and bound every complex a little too weakly.", "charges_and_bond_orders": "Charges, Wiberg's bond orders (both in intrinsic atomic orbitals) and frontier levels are ωB97M-V's in SMD. Atoms are numbered by their lines in that point's own structure, and angles are in degrees.", "free_energies": "A free energy adds to each method's energy the zero-point and thermal terms of a rigid rotor and harmonic oscillator, with Grimme's free-rotor entropy for soft modes, at 1 mol/L. Each state is the lowest arrangement that was found for it, with no symmetry number or entropy of conformers, so values are for one bond. Changes of conformer and of hydrogen bonds, the moves of protons away from an intermediate's centre or within the reactants' and products' complexes, and a metal's uptake of water are all taken to be fast.", "barriers_and_rates": "The barrier is the largest rise in free energy along the path, from the separate reactants, their complex, or any intermediate that is reached before that rise's top. B3LYP-D4, with estimated thermal terms, judges which minima off the path are so reached. But where such a minimum seemed deep enough to raise the barrier, and its way in lay within about 30 kJ/mol of that top, ωB97M-V at 25 °C settles it for all methods. Every method's barrier is along the path that is lowest by ωB97M-V, which needn't be its own lowest. Rates are Eyring's, with no tunnelling or recrossing. The continuum is that of pure water at 25 °C at every temperature, which is a rough stand-in for a hot or concentrated bath, and its own entropy is counted in the energy. Bringing molecules together costs a gas's entropy here, so a barrier from the separate reactants probably grows too fast with temperature, by roughly 15 kJ/mol in 100 K, and these rates give no reliable activation energy."}, "known_errors": "These calculations missed their check against measurements, in every method. On 31 measured rates of molecules in water, ωB97M-V's barriers are 13 kJ/mol (17%) off on average, which is over a hundredfold in rate. It orders 49 of 53 clearly different pairs of molecules' rates rightly, but its differences are about as far off as the measured ones are large. Against 19 etch rates of Si, Ge and their compounds, each taken as one site's barrier, it's 27 kJ/mol (30%) off, and orders only 16 of 21 clear pairs rightly, so it doesn't predict selectivities. Its 22 activation energies are 30 kJ/mol (51%) too low on average. No molecule tested an oxidation, fluoride's attack on Si, or any bond of Si or Ge but Si–O, and nothing tested HfO₂, ZrO₂, a low-k film or any III–V compound but AlN. For Si–Si and Si–H bonds, ωB97M-V's barriers are 4 kJ/mol (5%) off on average against five etch rates of silicon, in baths with no oxidant. Water's own path also runs in such a bath, so a barrier above water's doesn't mean that this etchant slows the step. In our own tests, three new searches in place of the one, with an earlier and less thorough way of following them up, moved 102 barriers by 4 kJ/mol (6%) on average, 13 of them by over 10, and by at most 26. Converging and vibrating the structures again in a triple-zeta basis on every atom moved 21 smaller cases' barriers by 1.2 kJ/mol (1.4%) on average, and by at most 4. The forces leave out the grid's response. Adding it, on a finer grid, moved 34 structures' free energies by 0.3 kJ/mol on average (0.4% of a typical barrier), and by at most 3.", "separate_reactants": {"about": "The zero of every level is the cluster alone at 1 mol/L, and the etchant together with its waters at 1 mol/L, each in the continuum. That leaves out the coming together of C₄H₁₂N⁺ and OH⁻ from a dilute bath, whose free energy is +6 kJ/mol by ωB97M-V at 1 mol/L, from three waters round each.", "cluster": {"centre": "Si2", "centre's_charge": 0.2, "centre's_neighbours": [{"atoms": "Si2–H7", "group": "H, which leaves", "length_ang": 1.489, "bond_order": 0.96, "charge": -0.11}, {"atoms": "Si2–Si1", "group": "SiH₃", "length_ang": 2.347, "bond_order": 1.01, "charge": 0.4, "angle_from_the_leaving_atom": 110}, {"atoms": "Si2–Si3", "group": "SiH₃", "length_ang": 2.348, "bond_order": 1.01, "charge": 0.4, "angle_from_the_leaving_atom": 110}, {"atoms": "Si2–H8", "group": "H", "length_ang": 1.489, "bond_order": 0.96, "charge": -0.11, "angle_from_the_leaving_atom": 108}], "highest_filled_eV": -9.796, "lowest_empty_eV": 1.121}, "etchant_with_its_waters": {"molecules": "C₄H₁₂N⁺ + OH⁻ + 3 H₂O", "highest_filled_eV": -9.823}}, "mechanism": "associative: the centre takes a new group, and the bond breaks afterwards", "lowest_path_found": [{"point": "the reactants' complex", "molecules": "C₄H₁₂N⁺ + Si₃H₈ + OH⁻ + 3 H₂O", "free_energy_at_25_C_kJ_per_mol": {"ωB97M-V": 24.0, "PBE0-D3(BJ)": 22.7, "r²SCAN-D4": 26.1, "LC-ωPBE-D3(BJ)": 22.8, "ωB97M-V in C-PCM": 32.1}, "energy_without_thermal_terms_by_ωB97M-V_kJ_per_mol": -22.8, "centre": "Si2", "centre's_charge": 0.2, "centre's_neighbours": [{"atoms": "Si2–H4", "group": "H, which leaves", "length_ang": 1.489, "bond_order": 0.96, "charge": -0.1}, {"atoms": "Si2–Si1", "group": "SiH₃", "length_ang": 2.347, "bond_order": 1.01, "charge": 0.4, "angle_from_the_leaving_atom": 109}, {"atoms": "Si2–Si3", "group": "SiH₃", "length_ang": 2.347, "bond_order": 1.01, "charge": 0.4, "angle_from_the_leaving_atom": 109}, {"atoms": "Si2–H17", "group": "H", "length_ang": 1.488, "bond_order": 0.96, "charge": -0.12, "angle_from_the_leaving_atom": 108}], "imaginary_modes_counted_as_real_per_cm": ["36i"]}, {"point": "saddle 1", "what": "Between the two ends of its descents, Si2–O11 forms.", "unstable_mode_per_cm": "94i", "that_mode_mostly_changes": ["Si2–O11"], "free_energy_at_25_C_kJ_per_mol": {"ωB97M-V": 45.4, "PBE0-D3(BJ)": 50.8, "r²SCAN-D4": 49.1, "LC-ωPBE-D3(BJ)": 53.4, "ωB97M-V in C-PCM": 35.7}, "energy_without_thermal_terms_by_ωB97M-V_kJ_per_mol": -19.5, "centre": "Si2", "centre's_charge": 0.3, "centre's_neighbours": [{"atoms": "Si2–H4", "group": "H, which leaves", "length_ang": 1.542, "bond_order": 0.82, "charge": -0.25}, {"atoms": "Si2–Si1", "group": "SiH₃", "length_ang": 2.338, "bond_order": 0.99, "charge": 0.38, "angle_from_the_leaving_atom": 100}, {"atoms": "Si2–Si3", "group": "SiH₃", "length_ang": 2.343, "bond_order": 0.99, "charge": 0.38, "angle_from_the_leaving_atom": 99}, {"atoms": "Si2–O11", "group": "OH", "length_ang": 2.218, "bond_order": 0.2, "charge": -0.91, "hydrogen_bonds_accepted": 2, "angle_from_the_leaving_atom": 177}, {"atoms": "Si2–H17", "group": "H", "length_ang": 1.484, "bond_order": 0.93, "charge": -0.14, "angle_from_the_leaving_atom": 97}]}, {"point": "intermediate 1", "what": "an adduct", "molecules": "C₄H₁₂N⁺ + Si₃H₉O⁻ + 3 H₂O", "free_energy_at_25_C_kJ_per_mol": {"ωB97M-V": 29.9, "PBE0-D3(BJ)": 33.4, "r²SCAN-D4": 35.9, "LC-ωPBE-D3(BJ)": 41.3, "ωB97M-V in C-PCM": 19.8}, "energy_without_thermal_terms_by_ωB97M-V_kJ_per_mol": -35.6, "centre": "Si2", "centre's_charge": 0.53, "centre's_neighbours": [{"atoms": "Si2–H4", "group": "H, which leaves", "length_ang": 1.497, "bond_order": 0.89, "charge": -0.17}, {"atoms": "Si2–Si1", "group": "SiH₃", "length_ang": 2.542, "bond_order": 0.74, "charge": 0.12, "angle_from_the_leaving_atom": 87}, {"atoms": "Si2–Si3", "group": "SiH₃", "length_ang": 2.344, "bond_order": 0.96, "charge": 0.31, "angle_from_the_leaving_atom": 119}, {"atoms": "Si2–O5", "group": "OH", "length_ang": 1.859, "bond_order": 0.4, "charge": -0.89, "hydrogen_bonds_accepted": 2, "angle_from_the_leaving_atom": 92}, {"atoms": "Si2–H17", "group": "H", "length_ang": 1.491, "bond_order": 0.88, "charge": -0.19, "angle_from_the_leaving_atom": 122}]}, {"point": "held point 1", "what": "No clearly lower saddle was found for this part, in which Si2–H4 breaks. So B3LYP-D4 held that bond at a series of lengths, and relaxed each structure from its neighbour, starting from an arrangement that the learned potential had searched for. This is that scan's highest point.", "scan's_lengths_ang": [1.56, 1.7, 1.86, 2.01, 2.17, 2.33, 2.49, 2.65, 2.81, 2.97, 3.13, 3.29], "scan's_B3LYP-D4_energies_above_a_minimum_with_the_bond_whole_kJ_per_mol": [22.6, 19.1, 19.5, 23.8, 28.9, 33.5, 38.3, 43.1, 47.7, 52.0, 55.3, 57.7], "free_energy_at_25_C_kJ_per_mol": {"ωB97M-V": 66.0, "PBE0-D3(BJ)": 70.6, "r²SCAN-D4": 69.7, "LC-ωPBE-D3(BJ)": 74.4, "ωB97M-V in C-PCM": 63.9}, "energy_without_thermal_terms_by_ωB97M-V_kJ_per_mol": 19.5, "centre": "Si2", "centre's_charge": 0.68, "centre's_neighbours": [{"atoms": "Si2–H4", "group": "H, which leaves", "length_ang": 3.295, "bond_order": 0.04, "charge": -0.58}, {"atoms": "Si2–Si1", "group": "SiH₃", "length_ang": 2.361, "bond_order": 0.96, "charge": 0.34, "angle_from_the_leaving_atom": 68}, {"atoms": "Si2–Si3", "group": "SiH₃", "length_ang": 2.364, "bond_order": 0.96, "charge": 0.34, "angle_from_the_leaving_atom": 76}, {"atoms": "Si2–O5", "group": "OH", "length_ang": 1.683, "bond_order": 0.72, "charge": -0.91, "hydrogen_bonds_accepted": 0, "angle_from_the_leaving_atom": 173}, {"atoms": "Si2–H17", "group": "H", "length_ang": 1.484, "bond_order": 0.93, "charge": -0.14, "angle_from_the_leaving_atom": 72}], "other_imaginary_modes_counted_as_real_per_cm": ["23i", "10i"]}, {"point": "intermediate 2", "what": "an intermediate with the bond broken and a new group on the centre", "molecules": "C₄H₁₂N⁺ + Si₃H₈O + H⁻ + 3 H₂O", "free_energy_at_25_C_kJ_per_mol": {"ωB97M-V": 52.5, "PBE0-D3(BJ)": 48.4, "r²SCAN-D4": 46.7, "LC-ωPBE-D3(BJ)": 57.2, "ωB97M-V in C-PCM": 45.5}, "energy_without_thermal_terms_by_ωB97M-V_kJ_per_mol": 5.9, "centre": "Si2", "centre's_charge": 0.68, "centre's_neighbours": [{"atoms": "Si2–H4", "group": "H, which leaves", "length_ang": 3.503, "bond_order": 0, "charge": -0.49}, {"atoms": "Si2–Si1", "group": "SiH₃", "length_ang": 2.35, "bond_order": 0.97, "charge": 0.36, "angle_from_the_leaving_atom": 139}, {"atoms": "Si2–Si3", "group": "SiH₃", "length_ang": 2.357, "bond_order": 0.96, "charge": 0.33, "angle_from_the_leaving_atom": 86}, {"atoms": "Si2–O5", "group": "OH", "length_ang": 1.651, "bond_order": 0.78, "charge": -0.92, "hydrogen_bonds_accepted": 1, "angle_from_the_leaving_atom": 34}, {"atoms": "Si2–H17", "group": "H", "length_ang": 1.495, "bond_order": 0.89, "charge": -0.16, "angle_from_the_leaving_atom": 102}]}, {"point": "saddle 2", "what": "Between the two ends of its descents, H21 moves from O5 to H4.", "unstable_mode_per_cm": "713i", "that_mode_mostly_changes": ["H4–H21", "O5–H21"], "free_energy_at_25_C_kJ_per_mol": {"ωB97M-V": 50.3, "PBE0-D3(BJ)": 45.0, "r²SCAN-D4": 41.3, "LC-ωPBE-D3(BJ)": 55.0, "ωB97M-V in C-PCM": 43.9}, "energy_without_thermal_terms_by_ωB97M-V_kJ_per_mol": 8.2, "note": "By ωB97M-V, with the thermal terms, it lies under a neighbouring minimum, and so is no barrier from that side.", "centre": "Si2", "centre's_charge": 0.69, "centre's_neighbours": [{"atoms": "Si2–H4", "group": "H, which leaves", "length_ang": 3.453, "bond_order": 0, "charge": -0.44}, {"atoms": "Si2–Si1", "group": "SiH₃", "length_ang": 2.352, "bond_order": 0.97, "charge": 0.35, "angle_from_the_leaving_atom": 138}, {"atoms": "Si2–Si3", "group": "SiH₃", "length_ang": 2.359, "bond_order": 0.95, "charge": 0.32, "angle_from_the_leaving_atom": 87}, {"atoms": "Si2–O5", "group": "OH", "length_ang": 1.642, "bond_order": 0.81, "charge": -0.94, "hydrogen_bonds_accepted": 1, "angle_from_the_leaving_atom": 33}, {"atoms": "Si2–H17", "group": "H", "length_ang": 1.497, "bond_order": 0.89, "charge": -0.17, "angle_from_the_leaving_atom": 104}], "other_changing_bonds": [{"atoms": "H4–H21", "length_ang": 1.131, "bond_order": 0.37}, {"atoms": "O5–H21", "length_ang": 1.127, "bond_order": 0.5}]}, {"point": "the products' complex", "molecules": "C₄H₁₂N⁺ + Si₃H₇O⁻ + H₂ + 3 H₂O", "free_energy_at_25_C_kJ_per_mol": {"ωB97M-V": -52.1, "PBE0-D3(BJ)": -45.5, "r²SCAN-D4": -55.1, "LC-ωPBE-D3(BJ)": -45.9, "ωB97M-V in C-PCM": -59.0}, "energy_without_thermal_terms_by_ωB97M-V_kJ_per_mol": -94.4, "centre": "Si2", "centre's_charge": 0.73, "centre's_neighbours": [{"atoms": "Si2–H4", "group": "H₂, which leaves", "length_ang": 5.862, "bond_order": 0, "charge": -0.0}, {"atoms": "Si2–Si1", "group": "SiH₃", "length_ang": 2.366, "bond_order": 0.93, "charge": 0.29}, {"atoms": "Si2–Si3", "group": "SiH₃", "length_ang": 2.363, "bond_order": 0.93, "charge": 0.3}, {"atoms": "Si2–O5", "group": "O", "length_ang": 1.609, "bond_order": 0.93, "charge": -1.06, "hydrogen_bonds_accepted": 2}, {"atoms": "Si2–H17", "group": "H", "length_ang": 1.504, "bond_order": 0.86, "charge": -0.19}], "imaginary_modes_counted_as_real_per_cm": ["22i"]}], "barrier": {"at_25_C_kJ_per_mol": {"ωB97M-V": 66.0, "PBE0-D3(BJ)": 70.6, "r²SCAN-D4": 69.7, "LC-ωPBE-D3(BJ)": 74.4, "ωB97M-V in C-PCM": 63.9}, "range_over_the_methods_kJ_per_mol": 10.5, "that_range_as_percent_of_ωB97M-V's_barrier": 16, "by_ωB97M-V_it_runs": "from the separate reactants to held point 1", "its_parts_by_ωB97M-V_kJ_per_mol": {"energy_in_a_vacuum": 6.6, "the_continuum": 12.9, "zero_point_energy": -2.2, "thermal_enthalpy": 1.5, "minus_T_times_entropy": 47.1}, "the_same_rise_by_the_structures'_B3LYP-D4_kJ_per_mol": 91.1}, "rates": [{"celsius": 25, "barrier_by_ωB97M-V_kJ_per_mol": 66.0, "log10_of_the_rate_per_second_with_1_mol_per_L_of_etchant_with_its_parts_together": {"ωB97M-V": 1.2, "PBE0-D3(BJ)": 0.4, "r²SCAN-D4": 0.6, "LC-ωPBE-D3(BJ)": -0.2, "ωB97M-V in C-PCM": 1.6}}, {"celsius": 80, "barrier_by_ωB97M-V_kJ_per_mol": 75.0, "log10_of_the_rate_per_second_with_1_mol_per_L_of_etchant_with_its_parts_together": {"ωB97M-V": 1.8, "PBE0-D3(BJ)": 1.1, "r²SCAN-D4": 1.2, "LC-ωPBE-D3(BJ)": 0.5, "ωB97M-V in C-PCM": 2.1}}], "net_reaction": {"about": "That bond's reaction with the neutral reagent, between separate molecules in the continuum with no explicit water, each at 1 mol/L but for water, which is pure. Against eight measured equilibria, ωB97M-V's net reactions are 28 kJ/mol (109%) too favourable for the four in which HF replaces a borate's OH, and 6 (47%) off on average for the rest.", "smiles": "O + [SiH3][SiH2][SiH3] >> O[SiH]([SiH3])[SiH3] + [H][H]", "free_energy_at_25_C_kJ_per_mol": {"ωB97M-V": -41.3, "PBE0-D3(BJ)": -34.7, "r²SCAN-D4": -45.9, "LC-ωPBE-D3(BJ)": -37.4, "CCSD(T)": -39.3, "ωB97M-V in C-PCM": -48.6}, "energy_without_thermal_terms_by_ωB97M-V_kJ_per_mol": -28.4}, "other_saddles_or_held_points": {"about": "These are the structures' own B3LYP-D4 energies, with no thermal terms, above the reactants' complex. None is on the paths above.", "list": [{"between": ["the products' complex", "intermediate 1"], "is_a_saddle": true, "energy_kJ_per_mol": 51.7, "changing_bonds_ang": ["Si–H 2.12", "H–H 0.98", "O–H 1.28"]}]}, "starts_in_the_search": 7490, "doubts": ["Some of these results are doubtful; see the notes after them."], "series": ["Si–H, with H or SiH₃ on the centre, in which what changes is the number of SiH₃ groups on the centre", "MH–H with two M′H₃ groups, in which what changes is the elements M and M′", "SiH(SiH₃)₂–H with each etchant"], "structures_ang": {"the separate cluster": ["Si 0.111 -1.782 0.814", "Si -0.860 0.305 0.353", "Si 0.521 1.559 -1.073", "H 0.327 -2.533 -0.451", "H 1.427 -1.596 1.481", "H -0.759 -2.597 1.703", "H -2.189 0.105 -0.289", "H -1.071 1.049 1.626", "H -0.070 2.893 -1.359", "H 0.709 0.839 -2.360", "H 1.854 1.757 -0.445"], "the reactants' complex": ["Si 1.108 -3.180 -0.915", "Si 1.291 -2.798 1.393", "Si -0.728 -3.284 2.487", "H 2.374 -3.656 1.950", "O 2.829 0.863 -0.180", "C -0.440 1.046 2.176", "N -1.153 1.407 0.908", "C -0.995 0.298 -0.089", "C -2.609 1.615 1.197", "C -0.568 2.667 0.346", "O 1.778 0.671 -2.566", "O 1.147 3.185 -2.903", "O -0.436 -0.242 -3.615", "H -0.065 -2.455 -1.467", "H 0.920 -4.634 -1.166", "H 2.328 -2.730 -1.635", "H 1.662 -1.379 1.643", "H -1.058 -4.725 2.330", "H -0.638 -2.976 3.940", "H -1.834 -2.481 1.904", "H 2.323 0.275 0.398", "H -0.883 0.127 2.575", "H 0.620 0.889 1.947", "H -0.561 1.870 2.889", "H 0.072 0.164 -0.293", "H -1.523 0.577 -1.007", "H -1.422 -0.617 0.337", "H -3.019 0.683 1.604", "H -2.706 2.427 1.927", "H -3.115 1.879 0.261", "H 0.495 2.495 0.143", "H -1.097 2.913 -0.582", "H -0.694 3.468 1.084", "H 2.501 0.431 -3.164", "H 0.431 0.081 -3.194", "H 2.406 0.759 -1.099", "H 1.399 2.204 -2.799", "H -0.669 -1.040 -3.119", "H 0.527 3.204 -3.646"], "saddle 1": ["Si 1.121 -1.756 -2.567", "Si -1.122 -1.441 -1.989", "Si -2.533 -3.310 -1.919", "H -1.640 -0.796 -3.290", "O -1.890 -1.455 1.864", "C 2.103 1.997 0.189", "N 0.709 2.545 0.247", "C 0.158 2.650 -1.143", "C 0.732 3.905 0.878", "C -0.155 1.631 1.063", "O -0.376 -2.269 -0.072", "O 0.074 -0.829 3.643", "O 1.743 -1.498 1.393", "H 1.428 -1.464 -4.001", "H 1.563 -3.158 -2.323", "H 2.013 -0.873 -1.764", "H -1.450 -0.314 -1.081", "H -3.522 -3.192 -0.809", "H -1.773 -4.570 -1.676", "H -3.320 -3.522 -3.170", "H -2.489 -2.169 2.128", "H 2.721 2.683 -0.403", "H 2.489 1.920 1.212", "H 2.068 1.008 -0.281", "H 0.800 3.325 -1.721", "H 0.153 1.650 -1.591", "H -0.862 3.046 -1.085", "H 1.365 4.561 0.270", "H 1.140 3.811 1.891", "H -0.295 4.289 0.914", "H 0.263 1.568 2.074", "H -1.170 2.045 1.092", "H -0.161 0.643 0.592", "H -1.334 -1.833 1.094", "H -0.235 -3.227 -0.097", "H -0.695 -1.079 3.067", "H 1.301 -1.250 2.230", "H 0.982 -1.770 0.804", "H 0.096 -1.505 4.337"], "intermediate 1": ["Si 1.140 -2.868 -2.387", "Si -0.871 -1.396 -1.888", "Si -1.456 -2.919 -0.207", "H -1.314 -1.664 -3.294", "O -2.258 -0.187 -1.623", "C 2.280 -0.414 0.859", "N 1.622 0.820 1.397", "C 0.206 0.506 1.777", "C 1.628 1.890 0.347", "C 2.371 1.300 2.604", "O -2.186 3.126 0.515", "O -3.069 0.483 0.877", "O -1.443 2.353 -2.086", "H 0.846 -4.178 -3.075", "H 2.063 -3.296 -1.271", "H 2.103 -2.213 -3.348", "H 0.079 -0.295 -1.558", "H -0.437 -2.872 0.882", "H -1.435 -4.315 -0.737", "H -2.784 -2.745 0.458", "H -3.072 -0.434 -2.089", "H 3.312 -0.167 0.582", "H 1.718 -0.752 -0.019", "H 2.266 -1.185 1.639", "H 0.216 -0.288 2.533", "H -0.257 1.414 2.176", "H -0.325 0.173 0.880", "H 2.668 2.109 0.079", "H 1.076 1.521 -0.526", "H 1.140 2.782 0.757", "H 2.353 0.507 3.362", "H 3.403 1.523 2.307", "H 1.878 2.202 2.983", "H -1.875 2.974 -0.405", "H -2.546 2.246 0.763", "H -2.787 0.197 -0.035", "H -4.029 0.356 0.893", "H -0.479 2.292 -2.159", "H -1.745 1.411 -1.962"], "held point 1": ["Si 1.816 -2.242 -2.782", "Si -0.024 -3.472 -1.960", "Si -0.302 -3.149 0.365", "H -0.457 -0.218 -1.676", "O 0.164 -5.108 -2.309", "C 1.762 0.742 1.066", "N 0.704 1.534 1.776", "C -0.505 0.674 1.985", "C 0.332 2.723 0.943", "C 1.227 1.995 3.103", "O -2.913 2.626 -0.843", "O -2.790 -0.102 -0.917", "O -0.713 2.118 -2.667", "H 1.466 -1.400 -3.957", "H 2.867 -3.205 -3.226", "H 2.423 -1.380 -1.736", "H -1.270 -3.120 -2.684", "H -1.583 -2.470 0.693", "H 0.810 -2.348 0.938", "H -0.302 -4.475 1.047", "H 0.946 -5.557 -1.952", "H 1.353 0.403 0.107", "H 2.029 -0.118 1.691", "H 2.633 1.388 0.910", "H -0.872 0.346 1.006", "H -0.216 -0.191 2.593", "H -1.269 1.268 2.501", "H 1.223 3.348 0.811", "H -0.033 2.367 -0.027", "H -0.454 3.282 1.465", "H 0.443 2.577 3.602", "H 1.488 1.113 3.699", "H 2.114 2.617 2.931", "H -2.921 1.638 -0.768", "H -2.517 2.935 -0.014", "H -2.828 -0.586 -0.078", "H -1.819 -0.195 -1.220", "H -0.568 1.193 -2.312", "H -1.445 2.448 -2.106"], "intermediate 2": ["Si 3.926 0.427 0.351", "Si 2.296 1.102 -1.201", "Si 1.765 -0.716 -2.606", "H -1.116 1.887 -1.292", "O 1.001 1.674 -0.352", "C -1.555 -1.607 -0.357", "N -1.207 -1.692 1.099", "C -1.490 -3.075 1.601", "C 0.247 -1.379 1.284", "C -2.031 -0.702 1.866", "O -2.270 2.833 0.742", "O -0.537 2.546 -3.664", "O 0.169 2.518 2.152", "H 4.328 1.549 1.244", "H 5.142 -0.065 -0.352", "H 3.406 -0.675 1.205", "H 2.887 2.163 -2.073", "H 1.469 -1.945 -1.825", "H 2.932 -1.003 -3.486", "H 0.592 -0.432 -3.477", "H 0.047 1.765 -0.809", "H -1.344 -0.589 -0.706", "H -0.944 -2.334 -0.903", "H -2.621 -1.837 -0.473", "H -0.878 -3.784 1.031", "H -1.231 -3.118 2.666", "H -2.556 -3.288 1.458", "H 0.836 -2.109 0.717", "H 0.484 -1.441 2.353", "H 0.433 -0.367 0.909", "H -3.090 -0.947 1.727", "H -1.816 0.301 1.482", "H -1.758 -0.770 2.926", "H -1.841 2.476 -0.092", "H -2.519 3.743 0.516", "H -0.283 1.712 -4.088", "H -0.765 2.281 -2.728", "H 0.626 2.196 1.343", "H -0.733 2.704 1.812"], "saddle 2": ["Si 3.918 0.414 0.358", "Si 2.292 1.111 -1.192", "Si 1.781 -0.710 -2.603", "H -1.082 1.850 -1.238", "O 0.996 1.693 -0.369", "C -1.549 -1.585 -0.373", "N -1.212 -1.677 1.085", "C -1.510 -3.059 1.583", "C 0.244 -1.378 1.280", "C -2.030 -0.681 1.850", "O -2.240 2.866 0.791", "O -0.648 2.468 -3.664", "O 0.246 2.488 2.142", "H 4.339 1.530 1.251", "H 5.130 -0.099 -0.338", "H 3.387 -0.678 1.218", "H 2.911 2.156 -2.066", "H 1.462 -1.939 -1.829", "H 2.964 -1.009 -3.459", "H 0.628 -0.429 -3.503", "H -0.030 1.764 -0.831", "H -1.325 -0.569 -0.719", "H -0.942 -2.318 -0.916", "H -2.616 -1.804 -0.496", "H -0.901 -3.772 1.015", "H -1.260 -3.107 2.649", "H -2.577 -3.261 1.431", "H 0.831 -2.112 0.716", "H 0.473 -1.444 2.350", "H 0.442 -0.367 0.908", "H -3.091 -0.916 1.702", "H -1.803 0.321 1.469", "H -1.765 -0.755 2.911", "H -1.821 2.492 -0.033", "H -2.455 3.783 0.560", "H -0.367 1.637 -4.076", "H -0.815 2.222 -2.716", "H 0.661 2.178 1.302", "H -0.665 2.698 1.848"], "the products' complex": ["Si -0.047 3.051 -1.920", "Si 1.449 1.242 -2.214", "Si 0.471 -0.134 -3.868", "H -1.058 -3.622 -0.109", "O 1.778 0.423 -0.869", "C -0.936 1.377 1.502", "N -1.450 -0.029 1.427", "C -0.469 -0.954 2.081", "C -2.769 -0.118 2.133", "C -1.623 -0.420 -0.010", "O 2.826 1.014 1.427", "O 3.168 -1.774 1.722", "O 1.749 -2.168 -0.685", "H -1.442 2.599 -1.658", "H 0.339 3.936 -0.782", "H -0.089 3.904 -3.144", "H 2.661 1.859 -2.857", "H -0.793 -0.753 -3.376", "H 0.128 0.640 -5.097", "H 1.363 -1.252 -4.290", "H -0.682 -4.227 -0.379", "H -1.673 2.041 1.036", "H -0.796 1.641 2.557", "H 0.017 1.424 0.965", "H -0.854 -1.978 2.009", "H -0.358 -0.659 3.131", "H 0.489 -0.872 1.558", "H -3.126 -1.153 2.072", "H -3.475 0.559 1.638", "H -2.625 0.176 3.179", "H -2.001 -1.449 -0.047", "H -2.337 0.269 -0.475", "H -0.648 -0.351 -0.505", "H 2.392 0.857 0.523", "H 2.110 1.328 1.998", "H 3.092 -0.794 1.723", "H 2.672 -2.031 0.912", "H 1.713 -1.161 -0.793", "H 0.835 -2.441 -0.515"]}, "notes_on_the_results": {"doubts": ["The highest point of the climb is held point 1, and no saddle, so the barrier is only a rough one."]}, "run_times": ["search by a learned potential (OrbMol-v2) plus a model of solvation (39 atoms): 1,397 s on 32 vCPUs (AMD EPYC).", "convergence of saddles, with the descents to their ends, by B3LYP-D4 in C-PCM water, in PySCF, 5 runs (39 atoms): 1,166 to 1,910 s each on 16 vCPUs (AMD EPYC, Intel Xeon).", "relaxation of the lowest candidates by B3LYP-D4 in C-PCM water, in PySCF, 4 runs (39 atoms): 769 to 1,266 s each on 16 vCPUs (AMD EPYC, Intel Xeon).", "vibrations by B3LYP-D4 in C-PCM water, in PySCF, 9 runs (39 atoms): 1,125 to 2,488 s each on 32 vCPUs (AMD EPYC, Intel Xeon).", "def2-TZVPD single points in PySCF, in four functionals in SMD water, and in ωB97M-V also in C-PCM and a vacuum, 10 runs (39 atoms): 917 to 1,247 s each on 8 vCPUs (AMD EPYC, Intel Xeon).", "search by a learned potential (OrbMol-v2) plus a model of solvation, 5 runs (11 to 39 atoms): 17 to 2,044 s each on 16 vCPUs (AMD EPYC, Intel Xeon).", "relaxed scan of a bond by B3LYP-D4 in C-PCM water, in PySCF (39 atoms): 5,228 s on 16 vCPUs (Intel Xeon).", "relaxation of the lowest candidates by B3LYP-D4 in C-PCM water, in PySCF, 4 runs (2 to 12 atoms): 12 to 125 s each on 4 vCPUs (AMD EPYC).", "vibrations by B3LYP-D4 in C-PCM water, in PySCF, 4 runs (2 to 12 atoms): 4 to 205 s each on 4 vCPUs (AMD EPYC).", "relaxation of the lowest candidates by B3LYP-D4 in C-PCM water, in PySCF (28 atoms): 419 s on 8 vCPUs (AMD EPYC).", "vibrations by B3LYP-D4 in C-PCM water, in PySCF (28 atoms): 659 s on 16 vCPUs (AMD EPYC).", "search by a learned potential (OrbMol-v2) plus a model of solvation, 2 runs (2 to 3 atoms): 10 to 13 s each on 4 vCPUs (AMD EPYC).", "def2-TZVPD single points in PySCF, in four functionals in SMD water, and in ωB97M-V also in C-PCM and a vacuum, 5 runs (2 to 28 atoms): 5 to 758 s each on 4 vCPUs (AMD EPYC)."]}